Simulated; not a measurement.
{"formula": "CuAl3As2Se2", "space_group": "P-4m2", "property": "Bader charges", "method": {"name": "r²SCAN, with Bader's analysis of the density", "program": "our DFT code", "known_error": "In our tests on over 100 crystals, our DFT code's and VASP's mean charges of an element differed by 0.01 e in the median, and by about 0.3 e at most, in perchlorates, where our DFT code's match a calculation with all the electrons."}, "notes": ["Sites are numbered by element in the order of the structure's list, and are given only where an element's atoms differ by 0.05 e or more.", "A Bader charge is not an oxidation state: in a salt it's usually smaller, and in an alloy it also counts how the atoms share the space.", "Our own script averages the atoms' charges, and gives any maximum of the density on a bond between two like atoms of a non-metal or metalloid to those atoms.", "The remaining notes are on the crystal's structure and ground state.", "r²SCAN puts Cu's and Ag's filled d levels too high, so such a compound's gap is typically 0.6 to 1.1 eV too narrow, and can close."], "values": {"mean_charges_e": {"Cu": 0.41, "Al": 2.13, "As": -2.09, "Se": -1.3}, "charges_of_unlike_sites_e": {"Al1": 2.09, "Al2": 2.14}, "mean_basin_volumes_Å3": {"Cu": 15.3, "Al": 7.1, "As": 37.9, "Se": 32.8}}, "structure": {"cell": {"a": 3.973, "c": 11.272}, "sites": [["Cu", "1a", 0, 0, 0], ["Al", "1d", 0, 0, 0.5], ["Al", "2f", 0.5, 0.5, 0.247], ["As", "2g", 0, 0.5, 0.3728], ["Se", "2g", 0, 0.5, 0.8779]], "relaxed_in": "r²SCAN", "starting_structure": "a calculated one, made by putting other elements into a structure from the Materials Project or the Crystallography Open Database and relaxing it with the learned potential PET-OMat"}, "ground_state": {"method": "r²SCAN", "program": "our DFT code", "energy_above_hull_meV_per_atom": 10, "magnetic_order": "none"}, "run_times": {"this_property": ["Our DFT code, r²SCAN single point with Bader charges (8 atoms, 200 k-points): 27 s on 4 vCPUs (AMD EPYC)."]}}